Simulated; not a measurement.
{"formula": "MgSc2S3", "space_group": "P-3m1", "property": "electric field gradients and quadrupole couplings", "method": {"name": "r²SCAN", "program": "dft", "known_error": "In our tests on 74 crystals, 83 quadrupole couplings of various elements lay typically 10% from the measured ones, and within 25% four times in five, though small ones can be far off."}, "notes": ["The gradients are for atoms at rest. Vzz is the tensor's principal value of largest size. A coupling is the size of eQVzz/h, for the isotope's tabulated quadrupole moment Q (Stone, IAEA, INDC(NDS)-0833, 2021). A site's number counts its element's sites in the structure's order."], "caution": "Some of these results are doubtful; see the notes after them.", "values": {"sites": {"Mg": {"Vzz_1e21_V_per_m2": 0.03}, "Sc": {"Vzz_1e21_V_per_m2": 0.02}, "S1": {"Vzz_1e21_V_per_m2": -0.17, "asymmetry": 0.0, "isotope": "33S", "quadrupole_coupling_size_MHz": 0.287, "highest_NQR_line_MHz": 0.143}, "S2": {"Vzz_1e21_V_per_m2": 0.38, "asymmetry": 0.0, "isotope": "33S", "quadrupole_coupling_size_MHz": 0.63, "highest_NQR_line_MHz": 0.315}}}, "structure": {"cell": {"a": 3.677, "c": 9.085}, "sites": [["Mg", "1a", 0, 0, 0], ["Sc", "2d", "1/3", "2/3", 0.347], ["S", "1b", 0, 0, 0.5], ["S", "2d", "1/3", "2/3", 0.8354]], "relaxed_in": "r²SCAN", "starting_structure": "a calculated one from the Open Quantum Materials Database"}, "ground_state": {"method": "r²SCAN", "program": "dft", "energy_above_hull_meV_per_atom": 23, "magnetic_order": "none"}, "notes_on_the_results": {"notes": ["At Mg, S1 and S2, a coarser mesh of k-points may change the gradient by up to a quarter, or by 0.04 × 10²¹ V/m² where it is small.", "At Mg the asymmetry comes out as 0.00, and 25Mg's coupling and highest NQR line as 0.161 and 0.048 MHz. Only Vzz is given as a value, and it shows only that the gradient is near zero, since in a metal so small a one may be mostly the k-mesh's noise.", "At Sc the asymmetry comes out as 0.00, with Vzz along c, and 45Sc's coupling and highest NQR line as 0.119 and 0.025 MHz. Only Vzz is given as a value, and it shows only that the gradient is near zero, since in a metal so small a one may be mostly the k-mesh's noise."]}, "run_times": {"this_property": ["r²SCAN single point with electric field gradients (6 atoms, 3,888 k-points): 12 s on 16 vCPUs (AMD EPYC).", "r²SCAN single point with electric field gradients (6 atoms, 2,023 k-points): 14 s on 4 vCPUs (AMD EPYC).", "Together these used 4.1 vCPU-minutes."]}}